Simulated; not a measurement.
{"title": "Zn dissolved in Mo₂C", "series": ["Guests in Mo₂C, between the sites", "Guests in Mo₂C, on the C site", "Guests in Mo₂C, on the Mo site", "Zn in conducting carbides, between the sites", "Zn in conducting carbides, on a metal's site", "Zn in conducting carbides, on a non-metal's site"], "method": "Plane-wave PAW DFT in our DFT code, in a neutral periodic cell of the ideal crystal, of fixed size, at 0 K, with no zero-point energy or spin–orbit coupling. The learned potential PET-OMat-S 1.0 proposed starting structures, and gives none of the values. r²SCAN relaxed them with quicker settings: a 2×2×2 k-mesh, a smearing of 0.2 eV, coarser grids, larger cores for a host's late metals, and plane waves that fade out around 390 eV. r²SCAN's energies are single points at those structures, on a 6×6×5 mesh (interpolated from a coarser one) with that cutoff at 450 eV and a search for lower electronic and magnetic states, and are extrapolated from a smearing of 0.1 eV to none. PBEsol, RPBE and optB86b-vdW gave single points on the coarse mesh, with spin only where r²SCAN has moments and with those structures stretched to each one's own lattice, and take r²SCAN's correction for the mesh.", "definitions": "A solution energy is that of putting one guest atom in the crystal, and is positive where that costs energy. The guest comes from hexagonal close-packed Zn. A removed host atom goes to a reservoir at either of two limits. Each is where the host meets that pure element (body-centred cubic Mo; diamond) or, if that comes first, where the other element's vacancies cost nothing. Each method has its own limits, which are named as in r²SCAN. These are outer bounds, which ignore antisites, the host's other compounds and any that the guest would form. A relaxation volume is by how much the defect would swell the crystal at a fixed shape (which the bulk modulus also assumes), from the cell's pressure. The strain energy is roughly what that swelling would take off the solution energy, and hasn't been taken off. A route's highest saddle includes the making of any vacancy, and so is its activation energy in equilibrium, along its easiest direction. Routes and sites that aren't listed aren't compared, and may be lower.", "known_errors": "These solution energies haven't been checked against measurements. Interstitials' barriers in compounds haven't been checked against measurements. In compounds, activation energies were on average 51% off the measured ones, and 9 of 10 were too high. That misses our mark for the values. In tests, a final mesh 1.6 times as dense moved 9 solution energies by 0.03 eV on average (0.9% of their size, and 0.06 eV at most). Cells of twice the size moved 15 solution energies by 0.05 eV on average (1.4% of their size, and 0.19 eV at most). VASP in our DFT code's place moved 9 solution energies by 0.01 eV on average (0.3% of their size, and 0.03 eV at most).", "host": {"name": "Mo₂C", "structure": "anti-α-PbO₂ type", "space_group": "Pbcn (60)", "r²SCAN lattice constants, Å": [4.725, 6.052, 5.209], "r²SCAN bulk modulus, GPa": 308, "supercell": "144 sites, at least 12.05 Å from their images", "formation energy, eV per atom": {"r²SCAN": -0.17, "PBEsol": -0.2, "RPBE": -0.18, "optB86b-vdW": -0.19}, "r²SCAN mean Bader charges, e": {"Mo": 0.8, "C": -1.61}, "r²SCAN chemical potentials, in eV from the pure elements'": {"Mo-rich": {"Mo": 0.0, "C": -0.51}, "C-rich": {"Mo": -0.25, "C": 0.0}}}, "sites": {"on the Mo site": {"solution energy, eV": {"against pure Mo": {"r²SCAN": 1.54, "PBEsol": 1.73, "RPBE": 1.65, "optB86b-vdW": 1.67}, "Mo-rich": {"r²SCAN": 1.54, "PBEsol": 1.73, "RPBE": 1.65, "optB86b-vdW": 1.67}, "C-rich": {"r²SCAN": 1.28, "PBEsol": 1.43, "RPBE": 1.37, "optB86b-vdW": 1.39}}, "agreement": "r²SCAN, PBEsol, RPBE and optB86b-vdW put its value against pure Mo from 1.54 to 1.73 eV, a spread of 12% of r²SCAN's value.", "in r²SCAN": {"guest's nearest atoms' distances, Å": {"C": [2.16, 2.16, 2.17], "Mo": [2.75]}, "guest's Bader charge, e": 0.57, "guest's Bader volume, Å³": 11.1, "guest's moment, μB": 0.0, "relaxation volume, Å³": -0.5, "those distances in the perfect crystal, Å": {"C": [2.1, 2.1, 2.13]}, "guest's distance from the site, Å": 0.21, "largest move of a host atom, Å": 0.09, "strain energy of the fixed cell, eV": 0.0, "atoms around the guest (x y z from it, Å)": "C -1.36 -0.14 1.67; C 0.99 -1.67 -0.96; C -1.39 1.37 -0.95; Mo 2.22 1.42 0.81; Mo 2.13 -0.12 -1.83; Mo 2.20 -1.67 0.73; Mo -0.18 1.33 2.55; Mo -0.22 2.91 -0.06; Mo -0.19 1.37 -2.65; Mo -2.55 1.37 0.79; Mo -0.24 -1.68 2.59; Mo -2.52 -1.64 0.80; Mo -0.19 -3.14 -0.06; Mo -0.19 -1.68 -2.67; Mo -2.61 -0.05 -1.84; C 0.97 2.91 1.67"}}, "on the C site": {"solution energy, eV": {"against pure C": {"r²SCAN": 4.8, "PBEsol": 4.98, "RPBE": 4.87, "optB86b-vdW": 4.84}, "Mo-rich": {"r²SCAN": 4.29, "PBEsol": 4.37, "RPBE": 4.32, "optB86b-vdW": 4.28}, "C-rich": {"r²SCAN": 4.8, "PBEsol": 4.98, "RPBE": 4.87, "optB86b-vdW": 4.84}}, "agreement": "r²SCAN, PBEsol, RPBE and optB86b-vdW put its value against pure C from 4.80 to 4.98 eV, a spread of 4% of r²SCAN's value.", "in r²SCAN": {"guest's nearest atoms' distances, Å": {"Mo": [2.34, 2.34, 2.36, 2.36, 2.38, 2.38], "C": [3.0, 3.0]}, "guest's Bader charge, e": -0.69, "guest's Bader volume, Å³": 13.1, "guest's moment, μB": 0.0, "relaxation volume, Å³": 12.6, "those distances in the perfect crystal, Å": {"Mo": [2.1, 2.1, 2.1, 2.1, 2.13, 2.13]}, "guest's distance from the site, Å": 0.1, "largest move of a host atom, Å": 0.33, "strain energy of the fixed cell, eV": 0.09, "atoms around the guest (x y z from it, Å)": "Mo 1.41 1.50 -1.11; Mo -1.41 1.50 1.11; Mo 1.35 -0.03 1.93; Mo -1.35 -0.03 -1.93; Mo -1.18 -1.82 0.99; Mo 1.18 -1.82 -0.99; C -0.01 1.41 2.65; C 0.01 1.41 -2.65"}}, "added, as an interstitial": {"solution energy, eV": {"r²SCAN": 4.36, "PBEsol": 4.37, "RPBE": 4.48, "optB86b-vdW": 4.27}, "agreement": "r²SCAN, PBEsol, RPBE and optB86b-vdW put it from 4.27 to 4.48 eV, a spread of 5% of r²SCAN's value.", "in r²SCAN": {"form": "The guest lies off the sites, 2.07 Å from the nearest.", "guest's nearest atoms' distances, Å": {"C": [2.34, 2.35, 2.97, 3.02, 3.02], "Mo": [2.36, 2.36, 2.39, 2.39, 2.4, 2.4]}, "guest's Bader charge, e": -0.19, "guest's Bader volume, Å³": 11.1, "guest's moment, μB": 0.0, "relaxation volume, Å³": 13.8, "atoms around the guest (x y z from it, Å)": "C -2.34 0.05 0.00; C 2.35 0.05 0.00; Mo 1.35 -0.03 1.94; Mo -1.35 -0.03 -1.94; Mo -1.33 1.77 0.90; Mo 1.33 1.77 -0.90; Mo -1.37 -1.69 1.01; Mo 1.37 -1.69 -1.01; C 0.00 -2.97 0.00; C -0.03 -1.49 2.63; C 0.03 -1.49 -2.63; C 0.00 3.15 0.00", "strain energy of the fixed cell, eV": 0.1}}}, "compared": {"Mo-rich": {"lowest of these sites": {"r²SCAN": "Mo site", "PBEsol": "Mo site", "RPBE": "Mo site", "optB86b-vdW": "Mo site"}, "each route's highest saddle over the guest on its lowest site, eV": {"as an interstitial": {"r²SCAN": 4.33, "PBEsol": 4.17, "RPBE": 4.23, "optB86b-vdW": 4.06}, "by Mo vacancies": {"r²SCAN": 5.03, "PBEsol": 5.58, "RPBE": 4.99, "optB86b-vdW": 5.29}}, "lowest of these routes": {"r²SCAN": "as an interstitial", "PBEsol": "as an interstitial", "RPBE": "as an interstitial", "optB86b-vdW": "as an interstitial"}}, "C-rich": {"lowest of these sites": {"r²SCAN": "Mo site", "PBEsol": "Mo site", "RPBE": "Mo site", "optB86b-vdW": "Mo site"}, "each route's highest saddle over the guest on its lowest site, eV": {"as an interstitial": {"r²SCAN": 4.58, "PBEsol": 4.48, "RPBE": 4.51, "optB86b-vdW": 4.34}, "by Mo vacancies": {"r²SCAN": 4.77, "PBEsol": 5.27, "RPBE": 4.71, "optB86b-vdW": 5.01}}, "lowest of these routes": {"r²SCAN": "as an interstitial", "PBEsol": "as an interstitial", "RPBE": "as an interstitial", "optB86b-vdW": "as an interstitial"}}}, "run_times": ["r²SCAN relaxation of the perfect supercell, in our DFT code (144 atoms): 133 s on 16 vCPUs (AMD EPYC).", "r²SCAN single points at the full cutoff, on the fine mesh with a search for lower electronic states, and on the coarse mesh, in our DFT code (144 atoms): 696 s on 32 vCPUs (AMD EPYC).", "single points in PBEsol, RPBE, optB86b-vdW, in our DFT code (144 atoms): 395 s on 8 vCPUs (AMD EPYC).", "relaxations of a reference crystal or molecule in each functional, in our DFT code, 8 runs (1 to 12 atoms): 5 to 66 s each on 8 vCPUs (AMD EPYC, Intel Xeon).", "a search for single sites' forms with the learned potential PET-OMat-S 1.0, which only proposes structures, 2 runs (144 atoms): 72 to 80 s each on 4 vCPUs (Intel Xeon).", "r²SCAN relaxations of one site, in our DFT code, 2 runs (144 atoms): 167 to 208 s each on 8 vCPUs (AMD EPYC 9755).", "r²SCAN single points at the full cutoff, on the fine mesh with a search for lower electronic states, and on the coarse mesh, in our DFT code, 5 runs (144 to 145 atoms): 43 to 52 s each on one H100.", "single points in PBEsol, RPBE, optB86b-vdW, in our DFT code, 3 runs (144 to 145 atoms): 11 to 23 s each on one H100.", "a search for forms and paths with the learned potential PET-OMat-S 1.0, which only proposes structures (145 atoms): 1,270 s on 8 vCPUs (Intel Xeon).", "a stretch of the search for the lowest path, which is many r²SCAN relaxations and elastic bands, in our DFT code (145 atoms): 379 s on one H100."]}